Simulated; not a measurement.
{"formula": "La3IrGe3", "space_group": "C2/m", "property": "magnetic moments under pressure", "method": {"name": "r²SCAN, from cells of slightly less and more volume with the shape and atoms relaxed, at 0 K", "program": "dft", "known_error": "In our tests of r²SCAN on three strongly magnetic metals, the net moment's fall with pressure was within 12% of the measured one in two of them, but three times too small in YFe₂, and in 29 crystals whose d ln m/d ln V was 1 or more, another meta-GGA found no magnetic order in half, and typically differed by a factor of two in the rest."}, "notes": ["The values leave out spin–orbit coupling.", "The remaining notes are on the crystal's structure and ground state.", "r²SCAN can give a metal moments that are too large, or that the real one lacks, and can choose the wrong order."], "caution": "The crystal's structure or ground state is in some doubt; see the notes after the results.", "values": {"log_moment_slope_with_log_volume": 0.25, "hydrostatic_bulk_modulus_GPa": 75.8}, "structure": {"cell": {"a": 11.35, "b": 4.436, "c": 14.606, "beta": 109.5}, "sites": [["La", "4i", 0.0297, 0, 0.3862], ["La", "4i", 0.1077, 0, 0.9224], ["La", "4i", 0.2447, 0, 0.2343], ["Ir", "4i", 0.2538, 0, 0.6156], ["Ge", "4i", 0.3332, 0, 0.4617], ["Ge", "4i", 0.3968, 0, 0.925], ["Ge", "4i", 0.458, 0, 0.7654]], "relaxed_in": "r²SCAN", "starting_structure": "a calculated one from the Alexandria database"}, "ground_state": {"method": "r²SCAN", "program": "dft", "energy_above_hull_meV_per_atom": 30, "magnetic_order": "ferromagnetic", "kind_of_order_is_decided_in_this_method": false}, "notes_on_the_results": {"notes": ["With 2% less and more volume (steps of 0.02 in ln V), and the shape and atoms relaxed, in the same magnetic order, the pressure changes by +1.59 and −1.45 GPa, which is a bulk modulus of 75.8 GPa. Each 1% of volume changes a by 0.42%, b by 0.25% and c by 0.37%, and the angles too.", "The integral of the spin density's size, which is 0.14 μB per atom, changes by −0.58% when squeezed and by +0.41% when stretched, so d ln m/d ln V is 0.25. The net moment changes by +0.001 and −0.003 μB per formula unit.", "The remaining notes are on the crystal's structure and ground state.", "The magnetic order is undecided, since the lowest states are too close to rank with confidence."]}, "run_times": {"this_property": ["r²SCAN relaxation in a fixed cell, 7 runs (14 atoms, 288 k-points, spin-polarised): from 63 s (3 steps) to 4.7 min (6 steps) on 16 vCPUs, summing to 21 min."]}}